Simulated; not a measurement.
{"formula": "NaY3Te4", "space_group": "Cmmm", "property": "band gap", "method": {"name": "HSE06, without phonons or spin–orbit coupling, but for the values that name the coupling", "program": "dft", "known_error": "In our tests HSE06 closed several narrow gaps, of up to 0.3 eV, and an optical one of 0.75 eV. A zero can also be false where the real crystal has a lower symmetry."}, "notes": ["The calculation keeps the crystal's symmetry, so it could miss a gap that needs orbitals or charges to order, or atoms to pair."], "values": {"band_gap_eV": 0.0, "band_gap_with_spin_orbit_eV": 0.0}, "structure": {"cell": {"a": 8.792, "b": 12.334, "c": 4.337}, "sites": [["Na", "2a", 0, 0, 0], ["Y", "2b", 0.5, 0, 0], ["Y", "4f", 0.25, 0.25, 0.5], ["Te", "4h", 0.2517, 0, 0.5], ["Te", "4i", 0, 0.2494, 0]], "relaxed_in": "r²SCAN+rVV10", "starting_structure": "a calculated one from the Alexandria database"}, "ground_state": {"method": "r²SCAN+rVV10", "program": "dft", "energy_above_hull_meV_per_atom": 6, "band_gap_eV": 0.0, "band_gap_with_spin_orbit_eV": 0.0, "magnetic_order": "none"}, "notes_on_the_results": {"notes": ["When HSE06 is made self-consistent with spin–orbit coupling, there is still no gap."]}, "run_times": {"this_property": ["HSE06 single point with band energies (8 atoms, 54 k-points, bands at 6 k-points): 40 s on 16 vCPUs (Intel Xeon).", "r²SCAN+SOC single point with band energies (8 atoms, 120 k-points, with a search for the band edges over many further k-points): 19 s on 16 vCPUs (Intel Xeon).", "HSE06+SOC single point with band energies (8 atoms, 54 k-points, bands at 2 k-points): 1.9 min on 32 vCPUs (Intel Xeon).", "r²SCAN single point, 2 runs (8 atoms): 6 s (54 k-points) and 18 s (384 k-points) on 4 vCPUs (Intel Xeon).", "r²SCAN single point with band energies (8 atoms, 224 k-points, bands at 183 k-points): 16 s on 16 vCPUs (Intel Xeon).", "Together these used 84 vCPU-minutes."]}}